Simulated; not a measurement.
{"reaction": "AgCp → Ag + Cp", "what": "Loss of Cp from (cyclopentadienyl)silver as a radical, in the gas", "ligands": {"Cp": "cyclopentadienyl"}, "about": "Each species is calculated as one uncharged molecule in vacuum, in its lowest form found, whatever its form in a real solid, liquid or vapour. Molecules are chosen to fill series, and some have never been made.", "series": ["Loss of Cp from MCp as a radical, in the gas", "Loss of X from AgX as a radical, in the gas"], "method": {"program": "The DFT code, in Gaussian basis sets, with all electrons and scalar relativity (X2C).", "structures": "Shapes, conformers and spins were searched with the learned potential OrbMol-v2. The lowest few of each spin were then relaxed in PBE0-D3(BJ), which also gave the harmonic vibrations. That used x2c-TZVPPall on C and H, and the energies' basis on other atoms.", "energies": "Single points on those structures, each with a search for lower electronic states, in x2c-TZVPPall (quadruple zeta from K on) with added diffuse functions, and with no counterpoise correction. Open shells are unrestricted, and so is a singlet where that lowers it. Each species has the spin that is lowest in ωB97M-V, which is the main method. ωB97M(2) is a double hybrid. Its second-order term can fail badly for a partly filled d shell, above all in the first row.", "CCSD(T)": "On restricted Hartree–Fock orbitals, in x2c-TZVPPall, plus MP2's change on going to x2c-QZVPPall with added diffuse functions. Hf to Hg instead have cc-pwCVTZ-PP and cc-pwCVQZ-PP, with core potentials. The valence is correlated, with any shells just under it, and the rest is frozen. It isn't extrapolated to a complete basis.", "thermal_terms": "An ideal gas at 1 bar, of rigid rotors with PBE0-D3(BJ)'s unscaled harmonic vibrations. The entropy of modes under about 100 cm⁻¹ is damped by Grimme's formula. Only one conformer counts, so entropies and free energies of floppy molecules are rough. All the methods share these terms, and the spin–orbit shift.", "charges_and_bond_orders": "Intrinsic charges and spin populations come from the DFT code's own form of intrinsic atomic orbitals, and bond orders are Wiberg–Mayer indices in similar orbitals.", "spin_orbit_coupling": "Its shift is that of self-consistent two-component PBE0, in a triple-zeta basis with spin–orbit core potentials on heavy atoms. A light degenerate radical has its first-order lowering instead, and a free F, Cl or Br atom has its hydride's shift plus that lowering (an atom's from the DFT code's built-in PBE atom)."}, "check_against_measurements": "This reaction counts as unchecked, as the check had too few cases like it. On 30 measured transition metals' bond enthalpies (nearly all to F, Cl or methyl, and none of them to Zr or Hf), ωB97M-V is off by a mean of 18 kJ/mol (4.8%), and passes the marks that were set beforehand.", "check_of_the_search": "Of 139 random reactions that were searched again, with 2.5 times the effort and other random starts, 0 of 263 species and 2 of 32 saddles came out over 4 kJ/mol lower. The largest fall in a barrier was 41 kJ/mol (13%). The reaction enthalpies moved by a mean of 0.1 kJ/mol (0.04%). That leaves out 1 whose repeat hadn't ended.", "products_less_reactants": {"enthalpy_at_298_K_kJ_per_mol": {"ωB97M-V": 152.2, "PBE0-D3(BJ)": 143.7, "r²SCAN-D4": 147.5, "ωB97M(2)": 153.7, "CCSD(T)": 155.6}, "its_parts_kJ_per_mol": {"ωB97M-V electronic energy": 157.7, "spin–orbit shift": 0.6, "PBE0-D3(BJ) zero-point energy": -9.9, "heating to 298 K": 3.8}, "ωB97M-V_Gibbs_energy_at_1_bar_kJ_per_mol": {"298 K": 115, "500 K": 89}, "D3(BJ)_dispersion's_part_of_PBE0's_value_kJ_per_mol": 9.4}, "the_broken_bond_in_PBE0-D3(BJ)": {"ligand": "Cp", "binds": "by 1 of its 5 possible donor atoms", "distances_Å": {"Ag–C": [2.159, 2.746, 2.748, 3.427, 3.427]}, "sum_of_those_bonds'_orders": 0.88, "relaxed_force_constant_N_per_m": 126, "ligand's_intrinsic_charge_e": -0.52, "ligand's_Bader_charge_e": -0.37, "electronic_energy_to_part_the_unrelaxed_fragments_kJ_per_mol": 172, "their_relaxation_afterwards_kJ_per_mol": {"the rest": 0, "the ligand": -23}}, "ceilings_on_the_rate": {"method": "A rough ceiling, as no path was searched: the equilibrium constant, times the rate at which the two products would rejoin if every collision of hard spheres 5 Å across did so, and at most kT/h. A barrier to rejoining, a change of spin or the need to line up makes the real rate lower, perhaps by powers of ten. It's the forward rate alone, in the high-pressure limit, so a small molecule at a reactor's pressure can be far slower, and a surface far faster. The rates aren't checked against measurements, and an error of 10 kJ/mol changes one 8-fold at 300 °C. The methods share their entropies, whose error can be tenfold too, and isn't in the spread.", "200 °C": {"log10_of_the_rate_per_s": {"PBE0-D3(BJ)": 0.5, "r²SCAN-D4": 0.1, "ωB97M(2)": -0.6, "CCSD(T)": -0.8}, "spread_across_methods_in_powers_of_ten": 1.3, "in_ωB97M-V": {"set_by": "the products' parting", "ΔH_kJ_per_mol": 153, "log10_of_the_prefactor_of_exp(−ΔH/RT)_per_s": 16.5}}, "300 °C": {"log10_of_the_rate_per_s": {"PBE0-D3(BJ)": 3.3, "r²SCAN-D4": 2.9, "ωB97M(2)": 2.4, "CCSD(T)": 2.2}, "spread_across_methods_in_powers_of_ten": 1.1, "in_ωB97M-V": {"set_by": "the products' parting", "ΔH_kJ_per_mol": 153, "log10_of_the_prefactor_of_exp(−ΔH/RT)_per_s": 16.5}}, "400 °C": {"log10_of_the_rate_per_s": {"PBE0-D3(BJ)": 5.2, "r²SCAN-D4": 4.9, "ωB97M(2)": 4.4, "CCSD(T)": 4.3}, "spread_across_methods_in_powers_of_ten": 0.9, "in_ωB97M-V": {"set_by": "the products' parting", "ΔH_kJ_per_mol": 153, "log10_of_the_prefactor_of_exp(−ΔH/RT)_per_s": 16.4}}}, "species": [{"species": "AgCp", "name": "(cyclopentadienyl)silver", "formula": "C5H5Ag", "spin": "singlet", "spins_tried": ["singlet", "triplet"], "starts_relaxed": {"by the learned potential": 30, "by DFT, until clearly higher": 3}, "in_PBE0-D3(BJ)": {"bonds_to_the_centre": [{"ligand": "Cp", "count": 1, "binds": "by 1 of its 5 possible donor atoms", "distances_Å": {"Ag–C": [2.159, 2.746, 2.748, 3.427, 3.427]}, "sum_of_those_bonds'_orders": 0.88, "relaxed_force_constant_N_per_m": 126, "ligand's_intrinsic_charge_e": -0.52}], "centre's_charge_e": {"intrinsic": 0.52, "Bader": 0.37}, "dipole_moment_D": 3.79, "highest_filled_level_eV": -5.67, "orbital_gap_eV": 3.11, "zero_point_energy_kJ_per_mol": 215.2, "entropy_at_298_K_J_per_mol_K": 333, "strongest_harmonic_infrared_bands_[cm⁻¹,km/mol]": [[747, 119], [813, 54], [883, 25], [1003, 42], [1426, 66]], "atoms_Å": "Ag 0.000 0.000 0.000; C -0.358 3.252 1.021; C -1.147 2.152 1.266; C -0.302 1.113 1.825; C 1.033 1.679 1.912; C 0.980 2.962 1.418; H -0.692 4.185 0.588; H -2.216 2.077 1.135; H -0.669 0.354 2.509; H 1.887 1.186 2.352; H 1.818 3.639 1.332"}}, {"species": "Ag", "name": "silver atom", "formula": "Ag", "spin": "doublet", "⟨S²⟩_in_ωB97M-V": 0.75, "in_PBE0-D3(BJ)": {"centre's_intrinsic_spin_population": 1.0, "dipole_moment_D": 0.0, "highest_filled_level_eV": -5.29, "orbital_gap_eV": 2.48, "zero_point_energy_kJ_per_mol": 0.0, "entropy_at_298_K_J_per_mol_K": 173, "atoms_Å": "Ag 0.000 0.000 0.000"}}, {"species": "Cp", "name": "cyclopentadienyl radical", "formula": "C5H5", "smiles": "[CH]1C=CC=C1", "spin": "doublet", "⟨S²⟩_in_ωB97M-V": 0.767}], "run_times": ["search over shapes, conformers and spins, with the learned potential OrbMol-v2, 2 runs (10 to 11 atoms): 20 to 22 s each on 4 vCPUs (AMD EPYC, Intel Xeon).", "PBE0-D3(BJ) relaxations and vibrations, in the DFT code, 3 runs (1 to 11 atoms): 11 to 388 s each on 4 vCPUs (AMD EPYC).", "single points in four functionals, with PBE0's charges and bond orders, in the DFT code, 3 runs (1 to 11 atoms): 19 to 366 s each on 4 vCPUs (AMD EPYC).", "PBE0 single points without and with spin–orbit coupling, in the DFT code, 3 runs (1 to 11 atoms): 4 to 21 s each on 4 vCPUs (AMD EPYC).", "CCSD(T) in a triple-zeta basis, and MP2 in a quadruple-zeta one, in the DFT code (11 atoms): 81 s on 16 vCPUs (AMD EPYC).", "CCSD(T) in a triple-zeta basis, and MP2 in a quadruple-zeta one, in the DFT code (1 atoms): 6 s on 4 vCPUs (AMD EPYC).", "CCSD(T) in a triple-zeta basis, and MP2 in a quadruple-zeta one, in the DFT code (10 atoms): 66 s on 8 vCPUs (AMD EPYC).", "PBE0-D3(BJ) single points of the two unrelaxed fragments, in the DFT code (10 atoms): 10 s on 4 vCPUs (AMD EPYC)."]}